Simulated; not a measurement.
{"formula": "LiBaEuO3", "space_group": "Cmcm", "property": "magnetic ground state among collinear orders", "method": {"name": "r²SCAN", "program": "dft", "known_error": "On compounds whose moments are Eu's in our tests, it told rightly whether a magnet has a net moment or is an antiferromagnet in 40 of 65, gave a net moment to 25 of the 51 antiferromagnets, and gave moments to all 6 that have no magnetic order. Its competing phases and elements may have used any of our builds. Put on one zero, their energies agreed within 0.13 meV per atom in nine of ten, but about one magnetic run in fifty ended in another state."}, "notes": ["The moments are spins alone, and a site's is that within a sphere whose radius is about 0.4 of its atom's shortest bond.", "A label such as O1 counts that element's sites, in the structure's order.", "r²SCAN puts Eu's filled 4f levels too high, which narrows the gap of a compound of divalent Eu or closes it, and its volume can be 5% too small. It also binds trivalent Eu too weakly, by about 0.6 eV for each Eu atom beyond its usual error, in our test against measurement.", "Beside the open 4f shell of trivalent Ce, Eu or Yb, the gap in r²SCAN usually opens at the 4f levels, and was 4 to 8 times too narrow in our tests on five oxides."], "caution": "Some of these results are doubtful; see the notes after them.", "structure": {"cell": {"a": 3.552, "b": 11.474, "c": 8.964}, "sites": [["Li", "4c", 0, 0.4708, 0.25], ["Ba", "4c", 0, 0.744, 0.25], ["Eu", "4a", 0, 0, 0], ["O", "4c", 0, 0.0593, 0.25], ["O", "8f", 0, 0.3801, 0.0737]], "relaxed_in": "r²SCAN", "starting_structure": "a guess, made by putting other elements into another crystal's structure, and relaxing or resizing it with learned potentials"}, "values": {"magnetic_order": "ferromagnetic", "kind_of_order_is_decided_in_this_method": false, "net_moment_μB_per_formula_unit": 6.0, "magnetisation_T": 0.77, "site_moments_μB": {"Eu": 5.98, "O1": -0.04, "O2": -0.07}, "list_of_orders": [{"order": "parallel spins", "energy_meV_per_magnetic_atom": 0}, {"order": "spins opposed in none of the Eu–Eu pairs at 3.55 Å, none at 4.48 Å and all at 6.01 Å", "energy_meV_per_magnetic_atom": 0.4}, {"order": "spins opposed in none of the Eu–Eu pairs at 3.55 Å, half at 4.48 Å and none at 6.01 Å", "energy_meV_per_magnetic_atom": 1.4}, {"order": "spins opposed in none of the Eu–Eu pairs at 3.55 Å, half at 4.48 Å and all at 6.01 Å", "energy_meV_per_magnetic_atom": 1.7}, {"order": "spins opposed in none of the Eu–Eu pairs at 3.55 Å, all at 4.48 Å and none at 6.01 Å", "energy_meV_per_magnetic_atom": 2.5}]}, "ground_state": {"method": "r²SCAN", "program": "dft", "energy_above_hull_meV_per_atom": 0}, "notes_on_the_results": {"notes": ["By their coarse meshes of k-points, the list's energies can be several meV off.", "Its Eu has a moment of about 6 μB, which marks it as trivalent, or nearly so. The real trivalent ion has no moment in its ground state, since its orbital moment, which is left out here, cancels its spin. r²SCAN also puts its one empty majority-spin 4f level at or just above the Fermi level, which closes any real gap or makes it far too narrow.", "The magnetic order is undecided, since the lowest states are too close to rank with confidence. One of them has opposed spins and no net moment, and the values are for another. The pairs that O bridges at over 140° are Eu–O–Eu at 4.48 Å (146°).", "This is the lowest state found from 11 collinear starts. The list's distances and energies, per Eu, are from rougher runs with fewer k-points, on the structure relaxed from parallel spins. With the full k-points, and relaxed only where that promised a gain, the best other state lies 0.4 meV per Eu higher. In the rougher runs, an opposed order at +2.8 meV per Eu has a gap in r²SCAN that is 0.17 eV wider than parallel spins'. The list leaves out further states, from +2.8 up."]}}